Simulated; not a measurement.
{"formula": "Au(BF4)F", "space_group": "P4/n", "property": "dielectric response", "method": {"name": "r²SCAN finite displacements for the vibrations and the Born charges, by forces and Berry phases, and HSE06 perturbation theory for the electronic permittivity, at 0 K, in its magnetic order and averaged over that order's domains", "program": "dft", "known_error": "In our tests of this method on magnetic insulators in which HSE06 gave a value, most of them with a U, the electronic permittivity was typically 5% from the measured one (12 crystals, whose mean errors reached 10%), and the static one typically 7% (15, many measured at room temperature, whose mean errors reached 21%), but no tested crystal had a moment on a 4d or 5d metal."}, "notes": ["Perturbation theory here doesn't take r²SCAN with spin, so the electronic permittivity is HSE06's, on the same structure.", "The indices and the reflectance, at normal incidence, hold well below the gap and above the vibrations, and the polarisability is by Clausius and Mossotti's relation. A single permittivity is a mean over directions, and the single index and the reflectance follow from the mean electronic permittivity. The principal indices are listed lowest first, and the birefringence is their spread.", "Tensors have x along a and y in the plane of a and b, and a Born tensor is that of the atom at its site's listed position, with a row for each direction of the field. An element's sites are numbered in the structure's order.", "The listed frequencies are harmonic, at Γ and transverse, with each degenerate set given once. Stability away from Γ wasn't calculated.", "The values leave out spin–orbit coupling.", "The remaining notes are on the crystal's structure and ground state.", "With spin–orbit coupling a gap in r²SCAN is usually too narrow, so it needn't be nearer the real one than the gap without.", "r²SCAN can choose the wrong magnetic order, or give one to a crystal that really has none."], "caution": "Some of these results are doubtful; see the notes after them.", "structure": {"origin_choice": 2, "cell": {"a": 6.693, "c": 4.079}, "sites": [["Au", "2c", 0.25, 0.25, 0.1644], ["B", "2a", 0.25, 0.75, 0], ["F", "2c", 0.25, 0.25, 0.6645], ["F", "8g", 0.1017, 0.6628, 0.8034]], "relaxed_in": "r²SCAN", "starting_structure": "a guess, made by putting other elements into another crystal's structure, and relaxing or resizing it with learned potentials"}, "values": {"static_permittivity": 6.31, "electronic_permittivity": 2.93, "ionic_permittivity": 3.39, "refractive_index": 1.71, "principal_refractive_indices": [1.499, 1.499, 2.069], "birefringence": 0.57, "reflectance_below_the_gap": 0.069, "electronic_polarisability_Å3_per_formula_unit": 8.53, "static_permittivity_tensor": [[6.16, 0, 0], [0, 6.16, 0], [0, 0, 6.62]], "electronic_permittivity_tensor": [[2.25, 0, 0], [0, 2.25, 0], [0, 0, 4.28]], "born_charges_e": [{"site": "Au", "mean": 2.69, "tensor": [[2.18, -0.08, 0], [0.08, 2.18, 0], [0, 0, 3.71]]}, {"site": "B", "mean": 2.53, "tensor": [[2.74, 0.59, 0], [-0.59, 2.74, 0], [0, 0, 2.12]]}, {"site": "F1", "mean": -1.28, "tensor": [[-0.36, 0.01, 0], [-0.01, -0.36, 0], [0, 0, -3.12]]}, {"site": "F2", "mean": -0.98, "tensor": [[-1.57, -0.27, -0.44], [-0.01, -0.71, -0.14], [-0.25, -0.14, -0.68]]}], "infrared_active_frequencies_cm-1": [54, 71, 157, 177, 379, 514, 520, 560, 1015, 1016], "permittivity_that_each_adds": [0.35, 1.25, 0.42, 0.58, 0.0, 0.01, 0.02, 0.34, 0.09, 0.34], "other_optical_frequencies_cm-1": [29, 30, 58, 64, 104, 151, 157, 184, 343, 347, 362, 486, 518, 560, 761, 769, 948, 1051], "highest_polar_longitudinal_frequency_cm-1": 1129}, "ground_state": {"method": "r²SCAN", "program": "dft", "energy_above_hull_meV_per_atom": 34, "magnetic_order": "antiferromagnetic"}, "notes_on_the_results": {"notes": ["Of the 3.39 that the ions add to the mean permittivity, 1.25 comes from the vibration at 71 cm⁻¹ (kinetic energy 83% F and 14% Au), 0.58 from that at 177 cm⁻¹ (86% F and 10% Au) and 0.42 from that at 157 cm⁻¹ (89% F and 11% Au). The lowest vibration that adds 0.1 or more is at 54 cm⁻¹ (64% F and 26% Au), and adds 0.35. The polar vibrations' mean frequency, weighted by what each adds and taken over inverse squares, is 91 cm⁻¹.", "The lowest optical vibration's kinetic energy is 74% Au and 23% F, and the highest one's 81% B and 19% F.", "Where the gap without exact exchange is narrow or closed, as it is here, HSE06's electronic permittivity can be far off.", "Whether it has a gap depends on its magnetic state, since it is a metal in at least one other that was tried.", "The structure's symmetry forbids piezoelectricity.", "For comparison, the crystal was relaxed again and calculated wholly in PBEsol, with a U of 2.5 eV on Au. Its volume there is 2.1% larger. Its gap on the k-mesh is then 1.17 eV. That gives a mean electronic permittivity of 5.01 and a static one of 8.48, with the lowest vibration at 29 cm⁻¹. That relaxation, and any run in PBEsol with phonons or Berry phases, count in this record's times, but not in its values.", "The remaining notes are on the crystal's structure and ground state.", "Without a U, the gap in r²SCAN of a compound with moments on an open d shell can be several times too narrow."]}, "run_times": {"this_property": ["r²SCAN finite-difference Γ-point phonons with their ground state, 2 runs (28 atoms, spin-polarised): 7.3 min (4×4×4 k-mesh) and 27 min (256 k-points) on 16 vCPUs (AMD EPYC).", "r²SCAN single point with Berry-phase polarisation, 22 runs (28 atoms, 5×5×5 k-mesh, spin-polarised): 19 to 72 s each on 16 vCPUs (AMD EPYC), summing to 21 min.", "HSE06 single point (28 atoms, 3×3×3 k-mesh, spin-polarised): 80 s on 16 vCPUs (AMD EPYC).", "HSE06 DFPT permittivity and Born charges with their ground state (28 atoms, 3×3×3 k-mesh, further k-points of its own for the field's response, spin-polarised): 8.9 min on 32 vCPUs (AMD EPYC).", "PBEsol+U single point, 2 runs (28 atoms, 3×3×3 k-mesh, spin-polarised): 13 to 15 s each on 4 vCPUs (AMD EPYC).", "PBEsol+U search for the lowest filling of the orbitals (28 atoms, 2×2×2 k-mesh, spin-polarised, light settings): 10 s on 4 vCPUs (AMD EPYC).", "PBEsol+U relaxation, 2 runs (28 atoms, spin-polarised): 17 s (3×3×3 k-mesh, 8 steps) and 18 s (96 k-points, 2 steps) on 16 vCPUs (AMD EPYC).", "PBEsol+U single point with band energies, 4 runs (28 atoms, 96 k-points, spin-polarised): from 17 s (bands at 15 k-points) to 31 s (bands at 75 k-points) on 16 vCPUs (AMD EPYC), summing to 86 s.", "PBEsol+U DFPT Γ-point phonons, permittivity and Born charges with their ground state (28 atoms, 4×4×4 k-mesh, 5×5×5 k-mesh for the density and further k-points of its own for the field's response, spin-polarised): 7.7 min on 16 vCPUs (AMD EPYC).", "Together these used 22 vCPU-hours."]}}